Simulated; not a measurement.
{"formula": "RbSnO(AsO4)", "space_group": "Pna2_1", "property": "effective masses", "method": {"name": "r²SCAN without spin–orbit coupling or phonons, as the bare bands' conductivity masses, averaged over each edge's carriers at 300 K", "program": "The DFT code and BoltzTraP2 26.3.1", "known_error": "We have no test on bands as narrow as its holes', whose masses depend strongly on the functional, and whose real carriers often hop as small polarons, while in our tests the electrons' masses of 12 semiconductors were 8% off HSE06's."}, "notes": ["A carrier's mass is the harmonic mean over directions.", "The distance to the next band is the least at one k-point, among the states within 0.1 eV of the edge.", "Values are capped at 50 mₑ. A heavier mass is only rough, and the interpolation's noise can make it far too light.", "The remaining notes are on the crystal's structure and ground state.", "The gap in r²SCAN is typically 20 to 30% too narrow, by our tests."], "structure": {"cell": {"a": 13.639, "b": 6.812, "c": 10.98}, "sites": [["Rb", "4a", 0.1116, 0.1889, 0], ["Rb", "4a", 0.122, 0.7788, 0.2544], ["Sn", "4a", 0.1257, 0.4996, 0.5629], ["Sn", "4a", 0.2492, 0.7541, 0.8122], ["As", "4a", 0.0019, 0.6674, 0.8142], ["As", "4a", 0.1764, 0.0029, 0.5609], ["O", "4a", 0.0114, 0.4887, 0.4329], ["O", "4a", 0.0127, 0.5241, 0.6885], ["O", "4a", 0.0974, 0.1897, 0.2908], ["O", "4a", 0.0987, 0.8169, 0.8367], ["O", "4a", 0.103, 0.1964, 0.5895], ["O", "4a", 0.1034, 0.8079, 0.5325], ["O", "4a", 0.222, 0.4689, 0.4284], ["O", "4a", 0.2293, 0.5475, 0.6863], ["O", "4a", 0.2444, 0.467, 0.1768], ["O", "4a", 0.248, 0.5307, 0.9399]], "relaxed_in": "r²SCAN", "starting_structure": "a calculated one from the Materials Project"}, "values": {"electron_mass_mₑ": 0.4, "electron_masses_by_direction_mₑ": {"along c": 0.37, "along b": 0.4, "along a": 0.42}, "electron_density_of_states_mass_mₑ": 0.39, "effective_density_of_conduction_states_at_300_K_per_cm3": 6.1e+18, "conduction_bottom_at": "Γ", "distance_to_the_next_conduction_band_eV": 0.86, "hole_mass_mₑ": 3.8, "hole_masses_by_direction_mₑ": {"along c": 1.5, "along b": 8.5, "along a": "over 50"}, "hole_density_of_states_mass_mₑ": 5.9, "effective_density_of_valence_states_at_300_K_per_cm3": 3.6e+20, "valence_top_at": "Γ", "distance_to_the_next_valence_band_eV": 0.0}, "ground_state": {"method": "r²SCAN", "program": "dft", "energy_above_hull_meV_per_atom": 0, "magnetic_order": "none"}, "notes_on_the_results": {"notes": ["Holes, whose edge lies at Γ: 1.51 mₑ along c, 8.46 along b and 240 along a, with a harmonic mean of 3.83. Their density-of-states mass, with all bands and valleys, is 5.92 mₑ. At the edge's own wavevector, the next band lies 0.02 eV lower. Among the states within 0.1 eV of the edge, that vertical distance falls to zero."]}, "run_times": {"this_property": ["r²SCAN single point with band energies, 6 runs (64 atoms, 12 k-points): from 20 s (bands at 18 k-points) to 5.3 min (bands at 320 k-points) on 16 vCPUs, summing to 18 min.", "BoltzTraP2, band interpolation and Boltzmann transport (64 atoms, 10 bands, 335 irreducible k-points): 7 s on 4 vCPUs (AMD EPYC).", "Together these used 4.9 vCPU-hours."]}}